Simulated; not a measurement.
{"formula": "Ca2NiTeO6", "space_group": "P2_1/c", "property": "lattice thermal conductivity", "of": {"temperature_K": 600}, "method": {"name": "the phonons' Boltzmann equation with three-phonon, four-phonon and isotope scattering but none by spins, and wave-like tunnelling between branches, on forces from r²SCAN+U", "program": "The DFT code, phono3py 4.13 and FourPhonon 1.3, with our own scripts for the force constants", "known_error": "In our test of r²SCAN near 300 K on 7 crystals with such strongly damped phonons, it was typically a factor of 1.4 from the measured value, and mostly too low. None of those was a metal or a magnet, or held hydrogen."}, "notes": ["The crystal is taken as perfectly ordered, and any mixing of its elements on one kind of site, as in a solid solution, would usually lower the conductivity, and greatly if their masses differ widely.", "The conductivity is a mean over directions, for the perfect lattice as it is at 0 K, whether or not that survives to this temperature.", "The force constants were fitted to the forces in 36 randomly displaced supercells, with Born charges found by perturbation theory with PBEsol+U, on the crystal as relaxed in that, with a U of 6.2 eV on Ni.", "The strongest bonds set the cubic forces' share, which says little of a loosely held atom.", "The carriers' medians are weighted by the heat that each mode carries, and that of the free path needn't be the product of the other two. These medians follow whichever modes still carry the heat, so more scattering can raise them.", "Branches are counted from the lowest at each wavevector.", "The phonons' mesh has 315 wavevectors, and a listed mode's share of the heat is that of all its equivalent wavevectors together. The modes nearest Γ also stand for the longer waves that the mesh misses, so their shares, and those of the lowest frequencies, depend on the mesh.", "Tunnelling between branches is in the conductivity, and is left out of the shares of the heat and of the medians.", "An element's sites are numbered in the order in which the structure lists them.", "The heat capacity and the diffusivity too are the vibrations' alone.", "Wavevectors q are in the reciprocal axes of the conventional cell.", "The values leave out spin–orbit coupling.", "The remaining notes are on the crystal's structure and ground state.", "In our tests on oxides of divalent Mn or Ni, the gap in r²SCAN with a U was mostly too narrow, by up to 1.8 eV.", "r²SCAN+U can choose the wrong magnetic order, or give one to a crystal that really has none."], "caution": "Some of these results are doubtful; see the notes after them.", "structure": {"cell": {"a": 5.419, "b": 5.567, "c": 9.386, "beta": 124.83}, "sites": [["Ca", "4e", 0.2349, 0.0532, 0.7483], ["Ni", "2a", 0, 0, 0], ["Te", "2d", 0.5, 0, 0.5], ["O", "4e", 0.1667, 0.1936, 0.4546], ["O", "4e", 0.2595, 0.7154, 0.4491], ["O", "4e", 0.353, 0.0306, 0.2595]], "relaxed_in": "r²SCAN+U (U = 2.4 eV on Ni)", "starting_structure": "a calculated one from the Alexandria database"}, "values": {"conductivity_W_per_m_K": 3.0, "conductivity_by_axis_W_per_m_K": {"a": 2.9, "b": 2.8, "c": 3.0}, "principal_conductivities_W_per_m_K": [2.8, 2.9, 3.2], "isotopically_pure_conductivity_W_per_m_K": 3.0, "conductivity_in_100_nm_grains_W_per_m_K": 2.6, "conductivity_by_axis_within_one_100_nm_grain_W_per_m_K": {"a": 2.5, "b": 2.4, "c": 2.6}, "frequency_below_which_heat_is_carried_in_100_nm_grains_cm-1": {"50%": 85, "90%": 216}, "percent_of_heat_by_the_lowest_three_branches_in_100_nm_grains": 69, "lattice_thermal_diffusivity_mm2_per_s": 0.9, "isochoric_heat_capacity_MJ_per_m3_K": 3.31, "heat_carriers": {"median_free_path_nm": 14, "median_speed_km_per_s": 3.5, "median_lifetime_ps": 3.3, "percent_of_heat_capacity_that_carries_half_the_heat": 0.61}, "frequency_below_which_heat_is_carried_cm-1": {"50%": 78, "90%": 200}, "percent_of_heat_by_frequency_cm-1": {"0 to 50": 20, "50 to 100": 47, "100 to 150": 17, "150 to 200": 5, "200 to 250": 3, "250 to 300": 1, "300 to 350": 1, "over 350": 4}, "percent_of_heat_by_branch": {"1": 21, "2": 26, "3": 28, "4": 6, "5": 3, "6": 1, "7 to 60": 17}, "modes_that_carry_the_most_heat": [{"branch": 3, "at": "q = (1/9, 0, 0)", "equivalent_wavevectors": 2, "frequency_cm-1": 58, "speed_km_per_s": 6.8, "lifetime_ps": 10, "percent_of_heat": 4.0}, {"branch": 3, "at": "q = (1/9, 0, −1/5)", "equivalent_wavevectors": 2, "frequency_cm-1": 52, "speed_km_per_s": 6.5, "lifetime_ps": 9.9, "percent_of_heat": 3.4}, {"branch": 3, "at": "q = (0, 1/7, 1/5)", "equivalent_wavevectors": 4, "frequency_cm-1": 86, "speed_km_per_s": 6.7, "lifetime_ps": 4.5, "percent_of_heat": 3.1}, {"branch": 3, "at": "q = (0, 1/7, 0)", "equivalent_wavevectors": 2, "frequency_cm-1": 58, "speed_km_per_s": 6.5, "lifetime_ps": 7.4, "percent_of_heat": 3.1}, {"branch": 3, "at": "q = (1/9, 1/7, 0)", "equivalent_wavevectors": 4, "frequency_cm-1": 81, "speed_km_per_s": 6.4, "lifetime_ps": 4.1, "percent_of_heat": 2.6}, {"branch": 2, "at": "q = (0, 1/7, 0)", "equivalent_wavevectors": 2, "frequency_cm-1": 37, "speed_km_per_s": 4.2, "lifetime_ps": 14, "percent_of_heat": 2.4}, {"branch": 3, "at": "q = (1/9, 1/7, −1/5)", "equivalent_wavevectors": 4, "frequency_cm-1": 78, "speed_km_per_s": 6.3, "lifetime_ps": 3.3, "percent_of_heat": 2.0}, {"branch": 1, "at": "q = (1/9, 1/7, 0)", "equivalent_wavevectors": 4, "frequency_cm-1": 44, "speed_km_per_s": 3.5, "lifetime_ps": 10, "percent_of_heat": 2.0}], "heat_capacity_weighted_anharmonic_linewidth_percent_of_frequency": 4.5, "cubic_forces_at_classical_thermal_displacements_percent_of_harmonic": 20, "four_phonon_percent_of_heat_carrying_phonons_scattering": 14, "tunnelling_percent_of_conductivity": 22}, "ground_state": {"method": "r²SCAN+U", "program": "dft", "energy_above_hull_meV_per_atom": 0, "magnetic_order": "antiferromagnetic"}, "notes_on_the_results": {"notes": ["The direction of the lowest principal value lies along b.", "The forces are those of the antiferromagnetic state that was calculated, at 0 K. Its spins then have less symmetry than the crystal, so the fit averages the force constants over their domains, and misses the harmonic forces by 0.2%. Heat that the spins carry is left out, and so is their scattering of phonons. That scattering would lower the lattice's part, above all where the spins are disordered. In our test at 300 K, MnF₂, MnO and MnTe, and NiO and Fe₂O₃ with a U, came out at 0.7 to 1.4 times their measured conductivities, but Cr₂O₃ at 3.4 times.", "The conductivity would be 16% higher without four-phonon scattering, and unchanged in the relaxation-time approximation.", "Our own correction for the longest sound waves, which phono3py's mesh samples poorly, gives 13% of the conductivity.", "The grains' walls are taken to scatter every phonon. The conductivity in grains includes 0.66 W/(m K) of tunnelling, which was calculated again with the walls' scattering added to the modes' widths. The values by axis within one grain include tunnelling.", "Tunnelling isn't calculated again for the mean values without four-phonon scattering and with one isotope of each element, but is held at 0.66 W/(m K).", "By the fitted force constants, the lowest optical mode at Γ is 107 cm⁻¹, moving the atoms mostly along a, with 45% of its kinetic energy on Te, 27% on O (14% on O1 and 10% on O2) and 25% on Ca; and the lowest mode of the waves that double the cell, at q = (0, 0, 1/2), is 77 cm⁻¹, moving the atoms mostly along a, with 39% of its kinetic energy on Te, 27% on O (10% on O1), 22% on Ca and 13% on Ni. A mode can be low because its atoms are heavy, so these shares needn't show which atom is held most loosely.", "At 600 K its phonons are strongly damped. Heat then also shifts their frequencies, which is left out, and can change the value by a third or more.", "A separate calculation of its harmonic spectrum, by frozen waves, found no imaginary mode at its own wavevectors."]}, "run_times": {"this_property": ["Drawing of randomly displaced supercells: 3 s on 4 vCPUs (Intel Xeon).", "r²SCAN+U single point, 40 runs (spin-polarised): from 40 s (120 atoms, 4 k-points) to 2.5 min (200 atoms, 4 k-points) on 16 vCPUs (AMD EPYC), summing to 46 min.", "PBEsol+U single point, 2 runs (40 atoms, spin-polarised): 18 s (24 k-points) and 51 s (96 k-points) on 16 vCPUs (AMD EPYC).", "PBEsol+U relaxation (40 atoms, 24 k-points, spin-polarised, 5 steps): 22 s on 16 vCPUs (AMD EPYC).", "PBEsol+U single point with band energies, 2 runs (40 atoms, 96 k-points, spin-polarised): 56 s (bands at 7 k-points) and 92 s (bands at 68 k-points) on 16 vCPUs (AMD EPYC).", "PBEsol+U DFPT permittivity and Born charges with their ground state (40 atoms, 32 k-points, further k-points of its own for the field's response, spin-polarised): 3.5 min on 16 vCPUs (AMD EPYC).", "phono3py and FourPhonon, phonon Boltzmann transport with three-phonon scattering and randomly sampled four-phonon processes, after a fit of force constants to given forces (20 atoms, 315 three-phonon q-points): 5.3 min on 16 vCPUs (AMD EPYC).", "Together these used 16 vCPU-hours."]}}